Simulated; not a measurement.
{"formula": "ScZr2Cu3", "space_group": "P4/mmm", "property": "plasma frequency and Fermi velocity", "method": {"name": "r²SCAN", "program": "The DFT code and BoltzTraP2 26.3.1", "known_error": "In our tests on 28 metals, its plasma frequencies missed the measured ones by 13% in the median and were mostly too high, most of all in the magnets Fe and FeSn, at 1.7 and 2.6 times the measured."}, "notes": ["BoltzTraP2 interpolated the bands from 675 irreducible k-points. The sums over the Fermi surface are at 300 K, without spin–orbit coupling. The plasma frequency is Drude's, unscreened. All electrons are taken to have one mean free path λ, which isn't calculated. Correlations that make electrons heavier are left out.", "These are the figures of the magnetic order that is given, and can change much with that order.", "The remaining notes are on the crystal's structure and ground state.", "r²SCAN can give a metal moments that are too large, or that the real one lacks, and can choose the wrong order."], "caution": "The crystal's structure or ground state is in some doubt; see the notes after the results.", "values": {"plasma_frequency_eV": 3.76, "rms_fermi_velocity_1e5_m_per_s": 3.86, "resistivity_times_mean_free_path_1e-16_ohm_m2": 14.6, "lowest_plasma_frequency_eV": 3.31, "highest_plasma_frequency_eV": 3.96, "resistivity_times_mean_free_path_along_best_axis_1e-16_ohm_m2": 13.7, "resistivity_times_mean_free_path_along_worst_axis_1e-16_ohm_m2": 16.7}, "structure": {"cell": {"a": 3.254, "c": 9.753}, "sites": [["Sc", "1a", 0, 0, 0], ["Zr", "2g", 0, 0, 0.333], ["Cu", "1d", 0.5, 0.5, 0.5], ["Cu", "2h", 0.5, 0.5, 0.1648]], "relaxed_in": "r²SCAN", "starting_structure": "a calculated one from the Alexandria database"}, "ground_state": {"method": "r²SCAN", "program": "dft", "energy_above_hull_meV_per_atom": 37, "magnetic_order": "antiferromagnetic", "kind_of_order_is_decided_in_this_method": false}, "notes_on_the_results": {"notes": ["The plasma frequency is 3.96 eV in the ab plane and 3.31 along c, with a root mean square of 3.76. On their own k-mesh, these sums have 0.62 states per eV and atom at the Fermi level.", "The resistivity times λ is 13.7 × 10⁻¹⁶ Ω m² in the ab plane and 16.7 along c, with a harmonic mean of 14.6.", "The remaining notes are on the crystal's structure and ground state.", "The magnetic order is undecided, since the lowest states are too close to rank with confidence."]}, "run_times": {"this_property": ["r²SCAN single point with band energies, 8 runs (12 atoms, 484 k-points, spin-polarised): from 21 s (bands at 56 k-points) to 55 s (bands at 320 k-points) on 16 vCPUs (AMD EPYC), summing to 5.2 min.", "BoltzTraP2, band interpolation and Boltzmann transport, 4 runs (12 atoms, 20 bands): from 7 s (56 irreducible k-points) to 14 s (675 irreducible k-points) on 4 vCPUs (AMD EPYC), summing to 36 s.", "Together these used 85 vCPU-minutes."]}}